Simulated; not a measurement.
{"formula": "RbAuHfTe3", "space_group": "P2_1/m", "property": "relaxed structure and formation energy", "method": {"name": "r²SCAN+rVV10", "program": "dft"}, "notes": ["A learned potential took the relaxation's first steps, and DFT finished it. No distortion of lower symmetry was looked for, except any that an order of spins or orbitals brings, so the crystal may be unstable against one.", "The values with spin–orbit coupling rest on a further run, with no atom moved. All the others leave it out.", "The hull is built from a list of measured and predicted phases of these elements, in the same method. Most of those were relaxed by a learned potential and then loosely by DFT, which in a few left the potential's cell as it was.", "In our tests the cohesive energies of 22 transition metals missed by 0.4 eV per atom on average, and a compound carries its elements' errors in proportion.", "A label such as Te1 counts that element's sites, in the structure's order.", "The formation energy is relative to bcc Rb, fcc Au, hcp Hf and trigonal Te.", "Our list of phases has no other structure of this formula, so none was compared.", "Its two gaps alone don't show whether spin–orbit coupling has inverted the bands.", "Without spin–orbit coupling, a narrow gap in r²SCAN+rVV10 of a compound of Sb, Te, Hg or Tl can be too wide as well as too narrow."], "caution": "Some of these results are doubtful; see the notes after them.", "values": {"formation_energy_eV_per_atom": -0.874, "energy_above_hull_meV_per_atom": 0, "cohesive_energy_eV_per_atom": 4.01, "band_gap_eV": 0.25, "gap_is_direct": false, "least_direct_gap_eV": 0.34, "density_g_per_cm3": 7.47, "volume_Å3_per_atom": 31.25, "magnetic_order": "none", "formation_energy_with_spin_orbit_eV_per_atom": -0.866, "band_gap_with_spin_orbit_eV": 0.16, "least_direct_gap_with_spin_orbit_eV": 0.25, "dimensions_of_bonding": 3, "is_polar": false, "nearest_neighbours_Å": {"Au–Te": 2.72, "Hf–Te": 2.81, "Rb–Te": 3.59}, "neighbours": {"Rb": "8 Te at 3.59 to 4.28 Å, 2 Rb at 4.17 Å and 2 Au at 4.20 Å", "Au": "4 Te (1 at 2.72, 2 at 2.83 and 1 at 2.92 Å), 2 Au at 3.06 Å and 2 Hf at 3.21 Å [AuTe₄ tetrahedron, angles 95 to 116°]", "Hf": "6 Te at 2.81 to 2.98 Å and 2 Au at 3.21 Å [HfTe₆ octahedron, angles 79 to 108°]", "Te1": "1 Au at 2.72 Å, 2 Hf at 2.91 Å and 3 Rb (2 at 3.60 and 1 at 4.28 Å)", "Te2": "1 Hf at 2.81 Å, 3 Au (2 at 2.83 and 1 at 2.92 Å) and 3 Rb (2 at 3.61 and 1 at 3.93 Å)", "Te3": "3 Hf (2 at 2.94 and 1 at 2.98 Å) and 2 Rb at 3.59 Å"}, "lowest_mixture_of_other_formulas": [{"formula": "HfTe2", "space_group": "P-3m1", "share_of_atoms": 0.5, "formation_energy_eV_per_atom": -0.981, "structure_is_from": "the Materials Project"}, {"formula": "RbAuTe", "space_group": "Pmma", "share_of_atoms": 0.5, "formation_energy_eV_per_atom": -0.741, "structure_is_from": "the Materials Project"}], "energy_above_that_mixture_meV_per_atom": -14}, "structure": {"cell": {"a": 8.961, "b": 4.175, "c": 10.864, "beta": 112.66}, "sites": [["Rb", "2e", 0.2404, 0.25, 0.2126], ["Au", "2e", 0.4192, 0.25, 0.892], ["Hf", "2e", 0.7997, 0.25, 0.3282], ["Te", "2e", 0.4077, 0.25, 0.6384], ["Te", "2e", 0.7645, 0.25, 0.0597], ["Te", "2e", 0.9534, 0.25, 0.6247]], "relaxed_in": "r²SCAN+rVV10", "before_relaxation": {"source": "a calculated one from the Alexandria database", "space_group": "P2_1/m", "cell": {"a": 9.232, "b": 4.218, "c": 11.07, "beta": 113.73}, "sites": [["Rb", "2e", 0.2436, 0.25, 0.2195], ["Au", "2e", 0.4138, 0.25, 0.8913], ["Hf", "2e", 0.8012, 0.25, 0.3261], ["Te", "2e", 0.3993, 0.25, 0.6393], ["Te", "2e", 0.7611, 0.25, 0.0588], ["Te", "2e", 0.9564, 0.25, 0.6227]]}}, "notes_on_the_results": {"notes": ["With a gap as narrow as this crystal's, r²SCAN+rVV10 can put the wrong valley lowest, as it does in Ge.", "Through its 4 Te, Au shares edges with 2 Au and 2 Hf, and corners with 2 Au (Au–Te–Au 95°) and 1 Hf. Through its 6 Te, Hf shares edges with 2 Au and 4 Hf, and a corner with 1 Au. That count leaves out Rb.", "No moments survive from a start with parallel spins.", "The band gap is indirect, from Γ to the zone-boundary point k = (0, 0, 0.5). The least direct gap lies at a point near k = (0.01, 0, −0.1). Here k is in the reciprocal axes of the conventional cell."], "on_the_method": {"known_error": "On compounds with a large volume per atom in our tests, it missed measured formation enthalpies by 0.06 eV per atom and volumes by 1.7% on average. Its competing phases and elements may have used any of our builds. Put on one zero, their energies agreed within 0.13 meV per atom in nine of ten, but about one magnetic run in fifty ended in another state."}}, "run_times": {"relaxation_and_ground_state": ["The learned potential PET-MAD, first guess at the structure, which DFT may not use (12 atoms): 13 s on 4 vCPUs (AMD EPYC).", "r²SCAN+rVV10 single point, 4 runs (12 atoms): from 15 s (36 k-points, light settings) to 26 s (24 k-points, spin-polarised) on 4 vCPUs (Intel Xeon), summing to 81 s.", "r²SCAN+rVV10 single point, 2 runs (12 atoms): 16 s (144 k-points) and 21 s (120 k-points) on 16 vCPUs (Intel Xeon).", "r²SCAN+rVV10 relaxation (12 atoms, 48 k-points, 7 steps): 30 s on 16 vCPUs (Intel Xeon).", "r²SCAN+rVV10 single point with band energies, 3 runs (12 atoms, 60 k-points): from 12 s (bands at 21 k-points) to 43 s (bands at 120 k-points) on 16 vCPUs (Intel Xeon), summing to 67 s.", "r²SCAN+rVV10+SOC single point with band energies, 2 runs (12 atoms, 36 k-points): 24 s (with a search for the band edges over many further k-points) and 25 s (bands at 13 k-points) on 16 vCPUs (Intel Xeon).", "Together these used 55 vCPU-minutes."]}}